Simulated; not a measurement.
{"formula": "CaLa2MgN", "space_group": "P4/mmm", "property": "plasma frequency and Fermi velocity", "method": {"name": "r²SCAN+rVV10", "program": "The DFT code and BoltzTraP2 26.3.1", "known_error": "In our tests on 28 metals, its plasma frequencies missed the measured ones by 13% in the median and were mostly too high, most of all in the magnets Fe and FeSn, at 1.7 and 2.6 times the measured."}, "notes": ["BoltzTraP2 interpolated the bands from 150 irreducible k-points. The sums over the Fermi surface are at 300 K, without spin–orbit coupling. The plasma frequency is Drude's, unscreened. All electrons are taken to have one mean free path λ, which isn't calculated. Correlations that make electrons heavier are left out."], "structure": {"cell": {"a": 5.153, "c": 5.024}, "sites": [["Ca", "1a", 0, 0, 0], ["La", "2e", 0, 0.5, 0.5], ["Mg", "1c", 0.5, 0.5, 0], ["N", "1b", 0, 0, 0.5]], "relaxed_in": "r²SCAN+rVV10", "starting_structure": "a calculated one from the Alexandria database"}, "values": {"plasma_frequency_eV": 3.21, "rms_fermi_velocity_1e5_m_per_s": 3.55, "resistivity_times_mean_free_path_1e-16_ohm_m2": 17.7, "lowest_plasma_frequency_eV": 3.1, "highest_plasma_frequency_eV": 3.41, "resistivity_times_mean_free_path_along_best_axis_1e-16_ohm_m2": 17.6, "resistivity_times_mean_free_path_along_worst_axis_1e-16_ohm_m2": 17.7}, "ground_state": {"method": "r²SCAN+rVV10", "program": "dft", "energy_above_hull_meV_per_atom": 39, "magnetic_order": "none"}, "notes_on_the_results": {"notes": ["The plasma frequency is 3.10 eV in the ab plane and 3.41 along c, with a root mean square of 3.21. On their own k-mesh, these sums have 0.84 states per eV and atom at the Fermi level.", "The resistivity times λ is 17.7 × 10⁻¹⁶ Ω m² in the ab plane and 17.6 along c, with a harmonic mean of 17.7."]}, "run_times": {"this_property": ["r²SCAN+rVV10 single point with band energies, 2 runs (5 atoms, 320 k-points): 8 s (bands at 70 k-points) and 9 s (bands at 150 k-points) on 4 vCPUs (AMD EPYC).", "r²SCAN+rVV10 single point with band energies (5 atoms, 320 k-points, bands at 320 k-points): 9 s on 16 vCPUs (AMD EPYC).", "BoltzTraP2, band interpolation and Boltzmann transport, 2 runs (5 atoms, 5 bands): 3 s (70 irreducible k-points) and 3 s (150 irreducible k-points) on 4 vCPUs (AMD EPYC).", "Together these used 3.9 vCPU-minutes."]}}